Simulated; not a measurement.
{"formula": "Sr4PdO6", "space_group": "R-3c", "property": "band gap under pressure", "method": {"name": "r²SCAN, from cells of slightly less and more volume with the shape and atoms relaxed, at 0 K", "program": "dft", "known_error": "In our tests of r²SCAN on nine mostly stiff crystals without moments, the gap's dE/d ln V was on average 1.0 eV from the measured one and its dE/dP 7 meV per GPa, though a soft crystal's error per GPa can be many times that."}, "notes": ["The remaining notes are on the crystal's structure and ground state.", "In our tests on compounds of Rh, Ir, Pd, Pt or Au with oxygen or a halogen, the gap in r²SCAN was typically 30 to 50% narrower than HSE06's, which may itself be too wide."], "caution": "Some of these results are doubtful; see the notes after them.", "structure": {"cell": {"a": 9.724, "c": 11.901}, "sites": [["Sr", "6a", 0, 0, 0.25], ["Sr", "18e", 0.3696, 0, 0.25], ["Pd", "6b", 0, 0, 0], ["O", "36f", 0.0271, 0.1848, 0.4004]], "relaxed_in": "r²SCAN", "starting_structure": "a calculated one from the Materials Project"}, "values": {"gap_slope_with_pressure_meV_per_GPa": 3.8, "gap_slope_with_log_volume_eV": -0.39, "least_direct_gap_slope_with_log_volume_eV": -0.39, "hydrostatic_bulk_modulus_GPa": 103}, "ground_state": {"method": "r²SCAN", "program": "dft", "energy_above_hull_meV_per_atom": 0, "band_gap_eV": 2.01, "magnetic_order": "none"}, "notes_on_the_results": {"notes": ["With 2% less and more volume (steps of 0.02 in ln V), and the shape and atoms relaxed, the pressure changes by +2.16 and −1.96 GPa, which is a bulk modulus of 103 GPa. Each 1% of volume changes a by 0.37% and c by 0.26%.", "The r²SCAN gap changes by +8 meV when squeezed and by −7 meV when stretched, so dE/d ln V is −0.39 eV and dE/dP is 3.8 meV per GPa.", "The gap stays direct, so the least direct gap has nearly the same slope.", "A slope of under 1 eV in the volume is within the method's error, so even its sign is unsure."]}, "run_times": {"this_property": ["r²SCAN relaxation in a fixed cell, 5 runs (22 atoms, 128 k-points): from 8 s (1 step) to 17 s (4 steps) on 16 vCPUs (AMD EPYC), summing to 59 s.", "r²SCAN single point with band energies, 3 runs (22 atoms, 32 k-points, bands at 24 k-points): 18 to 20 s each on 4 vCPUs (AMD EPYC), summing to 57 s.", "Together these used 20 vCPU-minutes."]}}